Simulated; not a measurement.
{"formula": "ScFeNi2C", "space_group": "P4/mmm", "property": "optical response and colour of a metal", "method": {"name": "r²SCAN", "program": "dft", "known_error": "In our tests on 21 metals, its reflectance near 633 nm missed the measured one by 4 percentage points in the median, but by 19 to 28 in copper, TiN and AuAl₂, and in an earlier test by 38 in VN."}, "notes": ["The spectrum is that of independent particles, without local fields or spin–orbit coupling. The free electrons' damping isn't calculated, but taken as 0.1 eV. The transitions between bands are smeared by 0.1 eV, and their lifetimes, which would smooth peaks and dips, are left out.", "A reflectance is a flat surface's at normal incidence, and the colour is that of its mirror reflection in daylight. They and ε are means over polarisations. The film is free-standing and has that mean ε, and the sunlight is AM1.5G. The sphere is far smaller than the wavelength, and a value for a range is a mean over photon energy.", "These are the figures of the magnetic order that is given, and can change much with that order. The plasma energy and colour can be far off if the moments are false.", "The lowest plasmon is taken as the first energy at which ε₁ rises through zero with an ε₂ under 2, or under 5 if that zero is sharp. The strongest peak of energy loss can lie far higher. Over 8 eV ε₁ often grazes zero, so the plasmon can be many eV wide, and another zero could have counted. Its energy hasn't been tested against measurement.", "The remaining notes are on the crystal's structure and ground state.", "r²SCAN puts the magnetic metals Cr, Fe and Co too low in energy beside many of their compounds, so one that has been made can seem unstable, most of all where that element is among its competing phases.", "r²SCAN can give a metal moments that are too large, or that the real one lacks, and can choose the wrong order."], "caution": "The crystal's structure or ground state is in some doubt; see the notes after the results.", "values": {"unscreened_plasma_energy_of_free_electrons_eV": 3.23, "least_unscreened_plasma_energy_over_polarisations_eV": 3.04, "polarisation_of_plasmon_and_onset": "none, as they are those of the mean ε", "lowest_plasmon_eV": 10.63, "interband_onset_eV": null, "reflectance_percent": {"450 nm": 40, "550 nm": 45, "633 nm": 48, "650 nm": 49}, "permittivity_at_633_nm": {"ε1": 2.7, "ε2": 17}, "interband_ε2": {"0.5 eV": 37, "0.75 eV": 29, "1 eV": 21, "1.25 eV": 21, "1.5 eV": 23, "2 eV": 16, "3 eV": 12, "5 eV": 9.2}, "colour_CIELAB": {"L*": 73, "a*": 1, "b*": 5, "C*": 5}, "sunlight_absorbed_by_an_opaque_piece_percent": 50, "daylight_through_a_10_nm_film_percent": 31, "width_of_hyperbolic_range_eV": 0.0, "absorption_of_a_small_sphere_in_water_um2_per_um3": {"400 to 700 nm": 16, "700 to 1350 nm": 6.0}, "mean_interband_ε2_from_800_to_2500_nm": 25}, "structure": {"cell": {"a": 3.86, "c": 3.847}, "sites": [["Sc", "1a", 0, 0, 0], ["Fe", "1c", 0.5, 0.5, 0], ["Ni", "2e", 0, 0.5, 0.5], ["C", "1d", 0.5, 0.5, 0.5]], "relaxed_in": "r²SCAN", "starting_structure": "a calculated one from the Alexandria database"}, "ground_state": {"method": "r²SCAN", "program": "dft", "energy_above_hull_meV_per_atom": 138, "magnetic_order": "antiferromagnetic"}, "notes_on_the_results": {"notes": ["The free electrons' plasma energy is 3.23 eV (3.3 across c and 3.0 along c). The mean ε₁ first rises through zero at 0.99 eV, but with an ε₂ of 22 that is too damped to count as a plasmon. The lowest zero that is sharp, or has little loss, is the plasmon at 10.63 eV.", "Up to 8 eV, the mean ε₂ of the transitions between bands has a local peak of 8.4 at 7.2 eV. It is already over 1 at 0.3 eV, the lowest energy that is looked at, so no onset is given. A clear window, in which it stays under 1 just above the plasmon, is looked for only where the plasmon lies under 5 eV.", "The absorption of a small sphere of it in water has no strong, clear peak between 0.5 and 5 eV, but rises to 54 μm² per μm³ by 5 eV. The sphere's plasmon needs ε₁ near −3.5 and a small ε₂.", "From 0.74 eV to 1.18 eV, ε₁ is negative for one polarisation and positive for another, and that is the widest of several such stretches. But to count as hyperbolic it has to be larger in size than ε₂ in both, and no such range is 0.05 eV wide. Within that stretch it comes nearest at 1.04 eV, where ε is −7.8 + 22i across c and 20 + 15i along c.", "The remaining notes are on the crystal's structure and ground state.", "Against the structure on which the magnetic orders were first compared, the lowest one's relaxation strains the crystal by up to 1.5%."]}, "run_times": {"this_property": ["r²SCAN single point with independent-particle optics (10 atoms, 1,024 k-points, 147 bands, k·p interpolation between the k-points, spin-polarised): 83 s on 16 vCPUs (AMD EPYC)."]}}